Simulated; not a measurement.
{"formula": "Sr3YbRhO6", "space_group": "R-3c", "property": "lattice thermal conductivity", "of": {"temperature_K": 300}, "method": {"name": "the phonons' Boltzmann equation with three-phonon, four-phonon and isotope scattering but none by spins, and wave-like tunnelling between branches, on forces from r²SCAN", "program": "The DFT code, phono3py 4.13 and FourPhonon 1.3, with our own scripts for the force constants", "known_error": "In our test of r²SCAN near 300 K on 44 crystals that are bonded in three dimensions, it lay typically 13% above single crystals' measured values and 50% above polycrystals', and one in ten was off by a factor of 2. None of those was a metal or a magnet, or held hydrogen."}, "notes": ["The crystal is taken as perfectly ordered, and any mixing of its elements on one kind of site, as in a solid solution, would usually lower the conductivity, and greatly if their masses differ widely.", "The conductivity is a mean over directions, for the perfect lattice as it is at 0 K, whether or not that survives to this temperature.", "The force constants were fitted to the forces in 64 randomly displaced supercells, with Born charges found by perturbation theory with PBEsol+U, on the crystal as relaxed in that, with a U of 5.4 eV on Yb.", "The forces are those of the antiferromagnetic state that was calculated, at 0 K. Heat that the spins carry is left out, and so is their scattering of phonons. That scattering would lower the lattice's part, above all where the spins are disordered. In our test at 300 K, MnF₂, MnO and MnTe, and NiO and Fe₂O₃ with a U, came out at 0.7 to 1.4 times their measured conductivities, but Cr₂O₃ at 3.4 times.", "The strongest bonds set the cubic forces' share, which says little of a loosely held atom.", "The carriers' medians are weighted by the heat that each mode carries, and that of the free path needn't be the product of the other two. These medians follow whichever modes still carry the heat, so more scattering can raise them.", "Branches are counted from the lowest at each wavevector.", "The phonons' mesh has 375 wavevectors, and a listed mode's share of the heat is that of all its equivalent wavevectors together. The modes nearest Γ also stand for the longer waves that the mesh misses, so their shares, and those of the lowest frequencies, depend on the mesh.", "Tunnelling between branches is in the conductivity, and is left out of the shares of the heat and of the medians.", "The heat capacity and the diffusivity too are the vibrations' alone.", "Wavevectors q are in the reciprocal axes of the conventional cell.", "The values leave out spin–orbit coupling.", "The remaining notes are on the crystal's structure and ground state.", "r²SCAN binds trivalent Yb too weakly, by about 0.6 eV for each Yb atom beyond its usual error, and divalent YbCl₂ by 0.4, in our tests against measurement. It also puts Yb's filled 4f levels too high, which narrows the gap of a compound of divalent Yb or closes it.", "Beside the open 4f shell of trivalent Ce, Eu or Yb, the gap in r²SCAN usually opens at the 4f levels, and was 4 to 8 times too narrow in our tests on five oxides.", "r²SCAN can choose the wrong magnetic order, or give one to a crystal that really has none."], "caution": "Some of these results are doubtful; see the notes after them.", "values": {"conductivity_W_per_m_K": 5.3, "conductivity_by_axis_W_per_m_K": {"a": 4.2, "b": 4.2, "c": 7.4}, "isotopically_pure_conductivity_W_per_m_K": 5.3, "conductivity_in_100_nm_grains_W_per_m_K": 3.7, "conductivity_by_axis_within_one_100_nm_grain_W_per_m_K": {"a": 3.0, "b": 3.0, "c": 5.3}, "frequency_below_which_heat_is_carried_in_100_nm_grains_cm-1": {"50%": 79, "90%": 191}, "percent_of_heat_by_the_lowest_three_branches_in_100_nm_grains": 61, "lattice_thermal_diffusivity_mm2_per_s": 2.1, "isochoric_heat_capacity_MJ_per_m3_K": 2.46, "heat_carriers": {"median_free_path_nm": 30, "median_speed_km_per_s": 2.9, "median_lifetime_ps": 8.9, "percent_of_heat_capacity_that_carries_half_the_heat": 0.92}, "frequency_below_which_heat_is_carried_cm-1": {"50%": 65, "90%": 158}, "percent_of_heat_by_frequency_cm-1": {"0 to 25": 9, "25 to 50": 28, "50 to 75": 21, "75 to 100": 20, "100 to 125": 6, "125 to 150": 5, "150 to 175": 3, "175 to 200": 2, "200 to 225": 1, "225 to 250": 1, "over 250": 4}, "percent_of_heat_by_branch": {"1": 20, "2": 24, "3": 27, "4": 6, "5": 3, "6": 1, "7 to 66": 19}, "modes_that_carry_the_most_heat": [{"branch": 3, "at": "q = (1/5, 0, 0)", "equivalent_wavevectors": 6, "frequency_cm-1": 42, "speed_km_per_s": 5.1, "lifetime_ps": 26, "percent_of_heat": 5.9}, {"branch": 3, "at": "q = (0, 0, 1/5)", "equivalent_wavevectors": 2, "frequency_cm-1": 37, "speed_km_per_s": 6.2, "lifetime_ps": 55, "percent_of_heat": 4.5}, {"branch": 1, "at": "q = (1/5, 0, 0)", "equivalent_wavevectors": 6, "frequency_cm-1": 23, "speed_km_per_s": 2.9, "lifetime_ps": 43, "percent_of_heat": 3.1}, {"branch": 2, "at": "q = (1/5, 0, 0)", "equivalent_wavevectors": 6, "frequency_cm-1": 25, "speed_km_per_s": 3.1, "lifetime_ps": 35, "percent_of_heat": 2.9}, {"branch": 3, "at": "q = (1/5, 0, 1/5)", "equivalent_wavevectors": 6, "frequency_cm-1": 55, "speed_km_per_s": 5.3, "lifetime_ps": 14, "percent_of_heat": 2.7}, {"branch": 3, "at": "q = (0, 1/5, 1/5)", "equivalent_wavevectors": 6, "frequency_cm-1": 52, "speed_km_per_s": 5.2, "lifetime_ps": 14, "percent_of_heat": 2.7}, {"branch": 2, "at": "q = (0, 1/5, 1/5)", "equivalent_wavevectors": 6, "frequency_cm-1": 33, "speed_km_per_s": 3.3, "lifetime_ps": 35, "percent_of_heat": 2.6}, {"branch": 2, "at": "q = (1/5, 0, 1/5)", "equivalent_wavevectors": 6, "frequency_cm-1": 33, "speed_km_per_s": 3.3, "lifetime_ps": 35, "percent_of_heat": 2.6}], "heat_capacity_weighted_anharmonic_linewidth_percent_of_frequency": 1.7, "cubic_forces_at_classical_thermal_displacements_percent_of_harmonic": 14, "four_phonon_percent_of_heat_carrying_phonons_scattering": 4, "tunnelling_percent_of_conductivity": 7}, "structure": {"cell": {"a": 9.757, "c": 11.245}, "sites": [["Sr", "18e", 0.3692, 0, 0.25], ["Yb", "6a", 0, 0, 0.25], ["Rh", "6b", 0, 0, 0], ["O", "36f", 0.0228, 0.1781, 0.387]], "relaxed_in": "r²SCAN", "starting_structure": "a calculated one from the Materials Project"}, "ground_state": {"method": "r²SCAN", "program": "dft", "energy_above_hull_meV_per_atom": 0, "magnetic_order": "antiferromagnetic"}, "notes_on_the_results": {"notes": ["The conductivity would be 4% higher without four-phonon scattering, and unchanged in the relaxation-time approximation.", "Our own correction for the longest sound waves, which phono3py's mesh samples poorly, gives 12% of the conductivity.", "The grains' walls are taken to scatter every phonon. The conductivity in grains includes 0.40 W/(m K) of tunnelling, which was calculated again with the walls' scattering added to the modes' widths. The values by axis within one grain include tunnelling.", "Tunnelling isn't calculated again for the mean values without four-phonon scattering and with one isotope of each element, but is held at 0.39 W/(m K).", "By the fitted force constants, the lowest optical mode at Γ is 95 cm⁻¹, moving the atoms mostly perpendicular to c, with 69% of its kinetic energy on Yb and 23% on Sr; and the lowest mode of the waves that double the cell, at q = (1/2, 0, 1/2), is 66 cm⁻¹, moving the atoms mostly perpendicular to c, with 38% of its kinetic energy on Sr, 38% on Yb, 14% on O and 11% on Rh. A mode can be low because its atoms are heavy, so these shares needn't show which atom is held most loosely.", "The fitted force constants give no imaginary phonon.", "Its harmonic spectrum, by frozen waves, isn't settled, since shifts of the atoms by about 0.003 Å changed the energy or the moments by more than harmonic forces allow. So its stability isn't known, and the same may have spoilt the numbers here."]}, "run_times": {"this_property": ["Drawing of randomly displaced supercells: 3 s on 4 vCPUs (AMD EPYC).", "r²SCAN single point, 68 runs (spin-polarised): from 32 s (88 atoms, 4 k-points) to 5.2 min (110 atoms, 12 k-points) on 16 vCPUs (AMD EPYC), summing to 1.9 h.", "PBEsol+U single point, 5 runs (22 atoms, spin-polarised): from 24 s (3×3×3 k-mesh, light settings) to 1.8 min (128 k-points) on 4 vCPUs (AMD EPYC), summing to 4.1 min.", "PBEsol+U search for the lowest filling of the orbitals, 2 runs (22 atoms, 3×3×3 k-mesh, spin-polarised, light settings): 33 s to 1.7 min each on 4 vCPUs (AMD EPYC).", "PBEsol+U relaxation (22 atoms, 54 k-points, spin-polarised, 6 steps): 99 s on 16 vCPUs (AMD EPYC).", "PBEsol+U single point with band energies, 2 runs (22 atoms, 128 k-points, spin-polarised): 59 s (bands at 40 k-points) and 76 s (bands at 69 k-points) on 16 vCPUs (AMD EPYC).", "PBEsol+U DFPT permittivity and Born charges with their ground state (22 atoms, 128 k-points, 128-point k-mesh for the field's response in a reduced basis, spin-polarised): 5.7 min on 32 vCPUs (AMD EPYC).", "phono3py and FourPhonon, phonon Boltzmann transport with three-phonon scattering and randomly sampled four-phonon processes, after a fit of force constants to given forces (22 atoms, 375 three-phonon q-points): 5.7 min on 16 vCPUs (AMD EPYC).", "Together these used 36 vCPU-hours."]}}